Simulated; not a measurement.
{"formula": "Ca3Ga3TaSi2O14", "space_group": "P321", "property": "the elastic constants, and the bulk, shear and Young's moduli", "method": {"name": "small strains, starting from the crystal as relaxed in r²SCAN+D4", "program": "our DFT code", "run_in": "r²SCAN+D4", "as_run": ["Our DFT code strained the relaxed crystal, in r²SCAN+D4."], "in_general": "The cell is strained slightly along each independent direction, its atoms are relaxed, and the elastic constants are read from the stresses, in the ground state's own method and magnetic order. The moduli are Hill's means for a dense polycrystal at 0 K. They say how a perfect crystal gives at first, and nothing of when it yields or breaks. Our DFT code, VASP or ABINIT gives the forces and stresses, and our own scripts fit the constants to them. Outside our DFT code they also relax the atoms, and they correct VASP's stress for its cutoff."}, "notes": ["Our DFT code strained the relaxed crystal, in r²SCAN+D4."], "structure": {"cell": {"a": 8.076, "c": 4.968}, "sites": [["Ca", "3e", 0.424, 0, 0], ["Ga", "3f", 0.7455, 0, 0.5], ["Ta", "1a", 0, 0, 0], ["Si", "2d", "1/3", "2/3", 0.5515], ["O", "2d", "1/3", "2/3", 0.2303], ["O", "6g", 0.0836, 0.2254, 0.2365], ["O", "6g", 0.1553, 0.6793, 0.6912]], "relaxed_in": "r²SCAN+D4", "starting_structure": "a measured one from the Crystallography Open Database"}, "values": {"bulk_modulus_in_GPa": 115, "shear_modulus_in_GPa": 42, "Young's_modulus_in_GPa": 113}, "notes_on_the_results": {"notes": ["Elastic constants in GPa (atoms relaxed under strains of about 1%, x along a and y in the plane of a and b): C₁₁ = 163, C₁₂ = 80.2, C₁₃ = 82.6, C₃₃ = 234, C₄₄ = 35.1, C₁₄ = −0.5.", "A polycrystal, by Hill's mean: bulk modulus 115 GPa, shear modulus 42.3 GPa, Young's modulus 113 GPa, Poisson's ratio 0.34.", "A scan of these strained cells with the program dftd4 found no sharp step in D4."]}, "run_times": {"this_calculation": ["Our DFT code, r²SCAN+D4 relaxation in a fixed cell for the elastic constants, 5 runs (23 atoms, 72 k-points): from 15 s (3 steps) to 3.5 min (11 steps) on 16 vCPUs, summing to 7.5 min.", "dftd4, D4 dispersion coefficients under strain (23 atoms): 1 s on 4 vCPUs (AMD EPYC).", "Together these used 2.0 vCPU-hours."]}}